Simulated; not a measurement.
{"step": "BHCl2* → BHCl* + Cl*", "face": "Ir(111)", "about": "Part of a network of reactions for the thermal atomic layer deposition of Ir on itself. The slab was cut from the crystal at rev-vdW-DF2's lattice (a = 3.859 Å), and is 11.1 Å thick, with its lowest 67% of atoms held. In rev-vdW-DF2's tests of this slab with Cl, CO and an adatom, a finer k-mesh than the energies' moved an energy of adsorption by up to 0.02 eV (1.0%), a wider cell (where the site was the same) by 0.05 eV (2.3%), and more held layers by 0.06 eV (2.9%), where the percentages are of those energies' mean size.", "method": "Plane-wave PAW DFT in our DFT code. rev-vdW-DF2 made the structures and vibrations, from starts that learned potentials proposed, and r²SCAN+rVV10, optB88-vdW and RPBE are single points on those structures. optB88-vdW is close kin to rev-vdW-DF2, so their agreement shows little, and RPBE has no dispersion, so it binds large fragments too weakly. A star marks what is adsorbed. Each fragment is alone in its cell on a clean face, where a film that grows is crowded and rough. Energies are electronic, with no zero-point energy unless they say so. The slab is Ir96, with its lowest 64 atoms held, in a cell of 1.03 nm² by 27.5 Å, with a dipole correction. Its k-mesh is 2×2 shifted for structures and 3×3 shifted for energies, which are extrapolated from a Gaussian smearing of 0.2 eV. Each energy had a search for lower electronic states. rev-vdW-DF2's also tested for a magnet, and the other methods have spin only where it found one. Wavenumbers are with the slab held still, so by the reduced mass the stretch of a bond to one of its atoms is too low, by up to about half where that atom is much the lighter. Reactants and products are each at their lowest found, and apart, from runs that aren't among those timed here. Free molecules and solids were relaxed in rev-vdW-DF2 too, in cells and meshes of their own, and each method has one cutoff for them and the slab. Atoms count as bonded within 1.22 times the sum of their covalent radii plus 0.1 Å, and hollows of different stacking aren't told apart.", "search": "The learned potential PET-MAD began 18 scans and 40 guesses with the bonds half made, and refined the lowest, which it also tried at 24 other places. Another learned potential climbed from 32 copies of the lowest tops. DFT tried 4 of the lowest paths, and a lower one may exist. Moves between sites and conformers are taken to be faster than the step. One calculator jumped between all these structures, which is the likely cause of any warning on its trajectory's energy.", "known_errors": ["Against 15 barriers of small molecules on Ru, Rh, Ir and NiAl, derived from measurements (three are those of functionals that match molecular beams, one of them RPBE), the mean absolute error was 0.41 eV (46% of the mean size) in rev-vdW-DF2, 0.50 (55%) in r²SCAN+rVV10, 0.35 (39%) in optB88-vdW and 0.16 (18%) in RPBE. On average rev-vdW-DF2 put the 7 from the gas 0.56 eV (77%) too low, the 5 splittings on the surface 0.29 eV (31%) too low and the 3 recombinations 0.28 eV (22%) too high. In rev-vdW-DF2, 29 differences between them of over 0.2 eV (0.87 on average) were 58% off, and 86% had the right sign. So rev-vdW-DF2 missed our pass mark (0.2 eV and 25%, with differences under 50% off and 85% right in sign). RPBE met it. Trends between faces are barely tested. No measured case had a halogen, a precursor or a large ligand, or was on Mo or a silicide.", "A random 162 steps were searched again on PET-MAD alone, about three times as hard and from another seed. In rev-vdW-DF2 its top was over 0.1 eV lower (about 14% of a typical barrier) in 24, and that much higher in 11. Only 10 of the lower ones were converged saddles that lead to the products, and those were at most 0.5 eV lower.", "As a test of the program alone, VASP made r²SCAN+rVV10 single points on the same structures for 1099 steps of smaller fragments without spin. Its barriers differed from our DFT code's by a mean 0.004 eV (0.6% of their mean size), and by at most 0.03."], "outcome": "The top is a saddle that was converged on DFT's forces, with a negative curvature along its mode. DFT relaxations from its two sides gave the structures before and after it. Those could stop at 0.05 eV/Å, so either may be a shelf and no true minimum.", "top_above_the_reactants_eV": {"rev-vdW-DF2": 0.12, "r²SCAN+rVV10": 0.09, "optB88-vdW": 0.13, "RPBE": 0.19, "range": "0.10 eV, 75% of their mean size (0.04 eV without RPBE)"}, "top_above_the_free_molecule_eV": {"rev-vdW-DF2": -1.19, "r²SCAN+rVV10": -1.52, "optB88-vdW": -1.12, "RPBE": 0.03, "range": "1.55 eV, 161% of their mean size (0.40 eV without RPBE)", "signs": "too near zero to tell"}, "reaction_energy_eV": {"rev-vdW-DF2": -0.4, "r²SCAN+rVV10": -0.49, "optB88-vdW": -0.33, "RPBE": -0.33, "range": "0.16 eV, 41% of their mean size (0.16 eV without RPBE)", "signs": "agree"}, "rates": {"about": "By transition-state theory, at kT/h over the highest in free energy of the top and the two sides, with no tunnelling, diffusion or count of equivalent paths. Where two fragments meet, a constant is per site, and is to be multiplied by both coverages. The adsorbate's atoms vibrate harmonically on a rigid slab, with imaginary modes and those under 50 cm⁻¹ raised to that, which understates the entropy of what is loosely bound.", "°C": [200, 300, 400], "forward": {"rev-vdW-DF2_zero_point_change_to_the_top_eV": -0.02, "rev-vdW-DF2_prefactor_over_the_top_at_300_°C_per_s": "6.8e+12", "log10_rate_constant_per_s": {"rev-vdW-DF2": [11.7, 12.0, 12.1], "r²SCAN+rVV10": [12.0, 12.2, 12.3], "optB88-vdW": [11.6, 11.9, 12.0], "RPBE": [11.0, 11.4, 11.6], "range": [1.0, 0.8, 0.7], "range_without_RPBE": [0.4, 0.3, 0.3]}}, "backward": {"rev-vdW-DF2_zero_point_change_to_the_top_eV": 0.01, "rev-vdW-DF2_prefactor_over_the_top_at_300_°C_per_s": "3.9e+12", "log10_rate_constant_per_s": {"rev-vdW-DF2": [6.9, 7.9, 8.6], "r²SCAN+rVV10": [6.2, 7.3, 8.1], "optB88-vdW": [7.6, 8.5, 9.1], "RPBE": [6.9, 7.9, 8.6], "range": [1.4, 1.2, 1.0], "range_without_RPBE": [1.4, 1.2, 1.0]}}, "from_the_gas": {"about": "Of an ideal gas that is trapped at every collision, and then either leaves or takes this step, on 15 sites a nm².", "collisions_per_site_and_s_at_10_Pa": [8900.0, 8100.0, 7400.0], "log10_chance_per_collision": {"rev-vdW-DF2": [0.0, 0.0, 0.0], "r²SCAN+rVV10": [0.0, 0.0, 0.0], "optB88-vdW": [0.0, 0.0, 0.0], "RPBE": [-5.1, -4.9, -4.8], "range": [5.1, 4.9, 4.8], "range_without_RPBE": [0.0, 0.0, 0.0]}}}, "in_rev-vdW-DF2": {"apart": {"BHCl2*": "Cl to 1 Ir (×2); B to 1 Ir", "BHCl*": "B to 2 Ir; Cl to 1 Ir", "Cl*": "Cl to 3 Ir"}, "along_the_path": {"before": {"eV_against_the_top_on_the_structures_mesh": -0.14, "parting_B2–Cl4_Å": 1.95, "bonded": "Cl to 1 Ir (×2); B to 1 Ir"}, "top": {"eV_against_the_top_on_the_structures_mesh": 0.0, "parting_B2–Cl4_Å": 2.31, "bonded": "Cl to 1 Ir; B to 1 Ir; Cl to 2 Ir"}, "after": {"eV_against_the_top_on_the_structures_mesh": -0.38, "parting_B2–Cl4_Å": 4.33, "bonded": "Cl to 1 Ir; B to 2 Ir; Cl to 3 Ir"}}, "at_the_top": {"bonds_to_the_slab_Å": {"Cl1–Ir(s)": [2.48], "B2–Ir(s)": [2.06], "Cl4–Ir(s)": [2.52, 2.56]}, "own_bonds_Å": {"Cl1–B2": 1.89, "B2–H3": 1.2, "B2–Cl4": 2.31}, "bader_charge_e": -0.18, "bader_charges_e": {"Cl1": -0.53, "B2": 1.28, "H3": -0.56, "Cl4": -0.36}, "work_function_eV": {"clean": 5.75, "with_it": 5.46}, "d_band_centre_of_the_bonded_atoms_when_clean_eV": -2.13, "largest_move_of_a_slab_atom_Å": 0.1, "wavenumbers_cm-1": "147i 78 99 127 188 206 226 496 559 759 880 2581", "structure_Å": "Cl1 0.00 0.00 2.48; B2 -0.82 -1.65 2.09; H3 -1.42 -2.09 3.03; Cl4 1.00 -3.07 2.16; Ir(s) 0.27 0.46 0.06; Ir(s) -1.15 -1.90 0.08; Ir(s) 0.28 -4.30 0.04; Ir(s) 1.69 -1.95 0.02"}}, "notes": ["No barrier was sought between the gas and its adsorbed state."], "run_times": ["a search for a fragment's poses with the learned potential PET-MAD (100 atoms): 480 s on 16 vCPUs (Intel Xeon).", "a search for a step's saddles with the learned potential PET-MAD (100 atoms): 1,054 s on 16 vCPUs (Intel Xeon).", "rev-vdW-DF2 search for a saddle and its ends in our DFT code, with the learned potential PET-MAD choosing the steps, 2 runs (100 atoms): 833 to 1,059 s each on 16 vCPUs (AMD EPYC, Intel Xeon).", "rev-vdW-DF2 relaxation of a slab in our DFT code (96 atoms): 58 s on 16 vCPUs (AMD EPYC).", "rev-vdW-DF2 single point on a slab in our DFT code, with a search for lower electronic states, 3 runs (96 to 100 atoms): 30 to 1,256 s each on 16 vCPUs (AMD EPYC, Intel Xeon).", "r²SCAN+rVV10 single point on a slab in our DFT code, with a search for lower electronic states, 2 runs (96 to 100 atoms): 206 to 542 s each on 16 vCPUs (AMD EPYC, Intel Xeon).", "optB88-vdW single point on a slab in our DFT code, with a search for lower electronic states, 2 runs (96 to 100 atoms): 52 to 75 s each on 16 vCPUs (AMD EPYC).", "RPBE single point on a slab in our DFT code, with a search for lower electronic states, 2 runs (96 to 100 atoms): 39 to 61 s each on 16 vCPUs (AMD EPYC).", "searches for saddles and their ends with a learned potential, and not DFT (100 atoms): 14 s on one shared H100.", "rev-vdW-DF2 force constants of an adsorbate by finite differences in our DFT code (100 atoms): 972 s on 16 vCPUs (Intel Xeon)."]}